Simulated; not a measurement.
{"formula": "WCl4", "space_group": "P-1", "property": "magnetic ground state among collinear orders", "method": {"name": "r²SCAN+U+rVV10 (U = 3 eV on W)", "program": "dft", "known_error": "On oxides and halides with a U in our tests, it told rightly whether a magnet has a net moment or is an antiferromagnet in 158 of 184, missed measured ordered moments by 0.3 μB on average, and gave an order to 10 of 11 that really have none. Its competing phases and elements may have used one too. Put on one zero, their energies agreed within 0.13 meV per atom in nine of ten, but about one magnetic run in fifty ended in another state."}, "notes": ["The moments are spins alone, and a site's is that within a sphere whose radius is about 0.4 of its atom's shortest bond. That holds only a third to three quarters of a 4d or 5d ion's spin.", "The values with spin–orbit coupling rest on a further run, with no atom moved and the spins started along c. All the others leave it out.", "The magnetic orders were compared without spin–orbit coupling, which is strong on W, and can change which is lowest.", "With a U, an order of the d orbitals can distort a crystal far more than it really does."], "caution": "Some of these results are doubtful; see the notes after them.", "structure": {"cell": {"a": 6.724, "b": 6.839, "c": 6.901, "alpha": 104.88, "beta": 106.7, "gamma": 115.57}, "sites": [["W", "2i", 0.2459, 0.2465, 0.0004], ["Cl", "2i", 0.0221, 0.7996, 0.8192], ["Cl", "2i", 0.0363, 0.7713, 0.3012], ["Cl", "2i", 0.4701, 0.7349, 0.6989], ["Cl", "2i", 0.4792, 0.6938, 0.1745]], "relaxed_in": "r²SCAN+U+rVV10 (U = 3 eV on W)", "starting_structure": "a calculated one from the Materials Project"}, "values": {"magnetic_order": "antiferromagnetic", "kind_of_order_is_decided_in_this_method": true, "net_moment_μB_per_formula_unit": 0.0, "site_moments_μB": {"W": [1.21, -1.21]}, "with_spin_orbit": {"sizes_of_spin_moments_μB": {"W": 1.19}}, "without_it_on_the_same_k_points": {"sizes_of_spin_moments_μB": {"W": 1.21}}, "list_of_orders": [{"order": "the ground state's order (spins opposed in all of the W–W pairs at 3.56 Å, none at 3.67 Å, half at 5.74 Å and half at 5.94 Å)", "energy_meV_per_magnetic_atom": -30}, {"order": "spins opposed in all of the W–W pairs at 3.56 Å, all at 3.67 Å, all at 5.74 Å and all at 5.94 Å", "energy_meV_per_magnetic_atom": -19.0}, {"order": "spins opposed in all of the W–W pairs at 3.56 Å, all at 3.67 Å, none at 5.74 Å and all at 5.94 Å", "energy_meV_per_magnetic_atom": -7.1}, {"order": "spins opposed in all of the W–W pairs at 3.56 Å, all at 3.67 Å, none at 5.74 Å and none at 5.94 Å", "energy_meV_per_magnetic_atom": -6.4}, {"order": "parallel spins", "energy_meV_per_magnetic_atom": 0}]}, "ground_state": {"method": "r²SCAN+U+rVV10", "program": "dft", "energy_above_hull_meV_per_atom": 31}, "notes_on_the_results": {"notes": ["By their coarse meshes of k-points, the list's energies can be several meV off.", "The crystal's relaxation began in space group C2/m with 10 atoms in the primitive cell, and didn't keep that symmetry.", "Another structure of this formula, one built by analogy with a form of MoCl₄, in space group P2/c, lies 29 meV per atom below the crystal.", "Spins are opposed in all of the W–W pairs at 3.56 Å and in none at 3.67 Å. The spins form (100) layers 2.7 Å apart, two up and two down.", "This is the lowest state found from 23 collinear starts. The list's distances and energies, per W, are from rougher runs with fewer k-points, on one structure close to the final one. With the two compared states relaxed and with the full k-points, this state lies 23 meV per W below parallel spins. The list leaves out further states, from +0.9 up.", "The electrons with a U may settle in several states, and this is the lowest that a search found in this cell. The orbitals with a U have less symmetry than the starting structure, and the atoms were free to follow. A run that starts from free atoms' orbitals, with high parallel spins, ends instead in a metal. That lies 7 meV per atom above the lowest state that a search of the orbitals finds, with both on a starting guess that a learned potential had relaxed and DFT hadn't.", "A U works against bonds between atoms of Mo or W, and favours moments in their place. In our tests the U stretched the Mo–Mo pairs of four halides 0.6 to 0.7 Å beyond their measured lengths, which r²SCAN alone missed by 0.2 to 0.3. It stretched two other crystals' by 0.2, and left several as they were. In this crystal, atoms of Mo or W have moments, and their polyhedra share edges or faces. Not all such neighbours really bond. But if these do, their moments, their couplings and the gap may be false, and a form with shorter bonds may be more stable.", "The gap in r²SCAN+U+rVV10 may be too narrow, but a U on Mo or W can also open a gap in a crystal that is really a metal."]}}